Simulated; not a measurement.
{"formula": "LaSbS2Br2", "space_group": "P2_1/c", "property": "band gap", "method": {"name": "HSE06, without phonons or spin–orbit coupling, but for the values that name the coupling", "program": "dft", "known_error": "In our tests on 150 semiconductors to which it gave 1 to 4 eV, HSE06 missed the measured gap by 0.3 eV on average, and was up to about 1 eV too narrow in ionic ones."}, "notes": ["HSE06's band edges were sought on its k-mesh, at points where the ground state's bands lie at or near their edges, and where its own levels pointed to a narrower gap. So a place that symmetry doesn't fix is usually taken from those bands, and is only rough.", "The change that spin–orbit coupling makes to the gap is from HSE06 made self-consistent with it.", "In our tests on 16 gaps under 4 eV, HSE06 with the coupling was 0.2 eV narrower than measured on average, and it can be 1 eV narrower in an ionic crystal.", "Coordinates of k are in the reciprocal axes of the conventional cell."], "structure": {"cell": {"a": 8.796, "b": 9.226, "c": 17.235, "beta": 104.43}, "sites": [["La", "4e", 0.1125, 0.1307, 0.2354], ["La", "4e", 0.3775, 0.6239, 0.256], ["Sb", "4e", 0.2277, 0.6584, 0.9462], ["Sb", "4e", 0.2328, 0.0464, 0.9569], ["S", "4e", 0.0287, 0.6498, 0.4492], ["S", "4e", 0.1613, 0.6699, 0.8017], ["S", "4e", 0.1644, 0.0703, 0.8121], ["S", "4e", 0.4262, 0.6481, 0.4483], ["Br", "4e", 0.0532, 0.617, 0.1261], ["Br", "4e", 0.3375, 0.5668, 0.6573], ["Br", "4e", 0.3419, 0.1801, 0.6647], ["Br", "4e", 0.4223, 0.1208, 0.3685]], "relaxed_in": "r²SCAN+rVV10", "starting_structure": "a measured one from the Crystallography Open Database"}, "values": {"band_gap_eV": 2.99, "gap_type": "indirect", "valence_top_at": "near k = (0.47, 0.21, 0.14)", "conduction_bottom_at": "near k = (0.27, 0, −0.56)", "least_direct_gap_eV": 3.04, "least_direct_gap_at": "near k = (0.39, 0, −0.61)", "band_gap_with_spin_orbit_eV": 2.92, "least_direct_gap_with_spin_orbit_eV": 2.97}, "ground_state": {"method": "r²SCAN+rVV10", "program": "dft", "energy_above_hull_meV_per_atom": 0, "band_gap_eV": 2.45, "band_gap_with_spin_orbit_eV": 2.38, "magnetic_order": "none"}, "notes_on_the_results": {"notes": ["At their nearest, the two edges' k-points lie 0.22 Å⁻¹ apart."]}, "run_times": {"this_property": ["HSE06 single point with band energies (48 atoms, 4 k-points, bands at 9 k-points): 2.8 min on 32 vCPUs (Intel Xeon).", "HSE06 single point with band energies (48 atoms, 4 k-points, bands at 3 k-points): 72 s on 32 vCPUs (Intel Xeon).", "HSE06+SOC single point with band energies (48 atoms, 4 k-points, bands at 3 k-points): 13 min on 32 vCPUs (Intel Xeon).", "Together these used 9.3 vCPU-hours."]}}